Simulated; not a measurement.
{"formula": "Na2BaH4", "space_group": "Cmcm", "property": "orbital make-up of the electronic states", "method": {"name": "r²SCAN+rVV10, with Löwdin's projections of the states", "program": "our DFT code", "known_error": "In our tests on 61 crystals, our DFT code and VASP agreed within 0.05 eV on a centre and 1 point on a share nine times in ten, but another choice of orbitals often changes a share by 10 to 60% of itself, and typically moves a centre by 0.1 eV, or by 0.3 for an early metal's d and 0.7 for a metal's p."}, "notes": ["Our DFT code projects the states on free atoms' orbitals, made orthogonal by Löwdin's method, and our own script averages over energy, so counts and shares are approximate.", "A shell's centre is the mean energy of the middle 80% of its filled states, over all its element's atoms, and its marks are the means around their 10% and 90% points. Its count includes its share of the bonds, so a formally empty shell has one too.", "Energies are from the valence-band top, and states are counted down to −12 eV, or −17 for Ba 5p. A shell may have gaps between its marks, so its centre is a mean and needn't be a level. Weight in a distant band can pull a mark far out, and the centre too.", "The shares of the highest filled and the lowest empty state are means over any states that are degenerate with them. Those within 0.3 eV can differ, since a flatter band nearby can outweigh that state.", "The rest of the states lies in shells that aren't named, such as most elements' outer s, or in no orbital, as between the atoms. Most metals' empty p shells aren't projected on, so their neighbours' counts and shares take in part of that weight.", "The empty d shell of Ba is projected on for the shares, and not for the counts.", "The d shell of Ba is wide enough to take in part of the neighbours' states, so its weight in the filled states can be too high.", "These states are calculated without spin–orbit coupling, which would split Ba 5p.", "The remaining notes are on the crystal's structure and ground state.", "The gap in r²SCAN+rVV10 is typically 20 to 30% too narrow, by our tests."], "structure": {"cell": {"a": 3.686, "b": 11.142, "c": 11.145}, "sites": [["Na", "8f", 0, 0.3648, 0.064], ["Ba", "4c", 0, 0.1056, 0.25], ["H", "4a", 0, 0, 0], ["H", "4c", 0, 0.4373, 0.25], ["H", "8f", 0, 0.2825, 0.6171]], "relaxed_in": "r²SCAN+rVV10", "starting_structure": "a calculated one from the Alexandria database"}, "values": {"filled_shells": {"Ba 5p": {"electrons_per_atom": 6.0, "centre_eV": -11.64, "lower_mark_eV": -12.1, "upper_mark_eV": -11.1}, "H 1s": {"electrons_per_atom": 1.6, "centre_eV": -0.83, "lower_mark_eV": -1.9, "upper_mark_eV": -0.2}}, "shares_within_0.3_eV_of_the_valence_band_top_percent": {"H 1s": 82, "Ba 5d": 12, "the rest": 6}, "shares_within_0.3_eV_of_the_conduction_band_bottom_percent": {"Ba 5d": 87, "H 1s": 4, "the rest": 9}, "shares_of_the_highest_filled_state_percent": {"H 1s": 85, "Ba 5d": 8, "the rest": 7}, "shares_of_the_lowest_empty_state_percent": {"Ba 5d": 91, "H 1s": 2, "the rest": 8}}, "ground_state": {"method": "r²SCAN+rVV10", "program": "our DFT code", "energy_above_hull_meV_per_atom": 64, "magnetic_order": "none"}, "notes_on_the_results": {"notes": ["The highest energy at which Ba 5p holds most of the states is −11.04 eV, and the next band begins 7.80 eV above that."]}, "run_times": {"this_property": ["Our DFT code, r²SCAN+rVV10 single point with density of states, 2 runs (14 atoms, 147 k-points, 1,280-point k-mesh for the density of states): 22 to 39 s each on 16 vCPUs (Intel Xeon).", "Of these, the runs added for the analysis of the shells (methods run: r²SCAN+rVV10) used 5.9 vCPU-minutes.", "Of these, the runs added for the analysis of the band edges (methods run: r²SCAN+rVV10) used 10 vCPU-minutes.", "A calculation may also rest on runs that weren't added for it."]}}